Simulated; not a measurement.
{"material": "amorphous In₅₈Sn₂₆W₁₆ oxide", "nominal_atomic_percent": {"In": 20.21, "O": 65.16, "Sn": 9.06, "W": 5.57}, "how_its_cells_were_made": "The learned potential PET-MAD-S 1.6 cooled 6 melts of about 99 atoms (starting temperature 3300 to 4100 K) at 73 to 90 K/ps, with its pressure corrected to DFT's, to 45% of their starting temperature, and then to 300 K in a few ps. VASP, in r²SCAN+rVV10 without spin, then relaxed each glass's atoms and volume at 0 K. Springs kept the hot anions from pairing. So fast a quench leaves more disorder than a real glass has, and the composition may really crystallise or unmix.", "cell": "Number 5 of 6. One cell's values scatter about the glass's.", "atoms_in_the_cell": {"In": 20, "O": 66, "Sn": 9, "W": 6}, "structure": {"method": "A learned potential's quench, last relaxed in r²SCAN+rVV10 by our DFT code.", "cubic_cell_side_angstrom": 11.022, "positions_angstrom": {"In": [[10.65, 3.29, 1.41], [3.23, 10.22, 5.58], [1.31, 3.58, 7.92], [0.32, 6.04, 2.76], [4.52, 3.12, 2.35], [4.02, 2.88, 9.84], [3.92, 8.51, 10.8], [9.34, 6.09, 0.04], [6.25, 6.25, 7.73], [10.19, 0.72, 10.23], [3.05, 5.12, 5.12], [10.55, 8.8, 0.95], [2.48, 5.4, 0.09], [9.84, 3.69, 5.09], [6.49, 4.58, 5.01], [4.97, 10.86, 2.54], [6.05, 8.2, 4.75], [2.47, 0.34, 8.51], [7.15, 10.98, 5.69], [7.71, 2.35, 7.95]], "O": [[10.43, 10.32, 8.64], [2.4, 4.19, 9.47], [5.24, 10.17, 4.5], [9.4, 1.67, 2.09], [6.51, 2.6, 1.24], [8.07, 8.73, 4.45], [8.54, 2.0, 9.89], [6.42, 1.82, 6.37], [8.94, 10.16, 0.19], [2.66, 7.07, 9.76], [10.74, 7.19, 4.43], [3.83, 8.5, 6.64], [1.02, 1.09, 2.85], [7.9, 7.78, 11.0], [4.64, 3.88, 5.68], [9.67, 8.5, 6.6], [10.94, 5.33, 8.13], [3.13, 0.98, 10.32], [8.24, 0.53, 4.04], [5.67, 1.73, 3.55], [2.82, 3.74, 3.45], [4.58, 7.69, 3.31], [3.93, 3.95, 0.57], [6.07, 3.08, 9.35], [7.2, 4.51, 7.17], [10.81, 1.77, 5.1], [9.8, 7.04, 1.8], [3.12, 1.29, 5.02], [0.04, 3.96, 3.41], [6.6, 9.21, 6.64], [6.46, 5.42, 0.51], [1.18, 7.93, 7.48], [3.28, 9.37, 8.94], [10.34, 7.7, 10.04], [5.12, 7.52, 8.76], [3.08, 5.94, 7.09], [0.59, 5.11, 0.87], [1.41, 3.84, 5.83], [0.7, 10.39, 0.25], [10.58, 10.33, 5.2], [8.7, 0.66, 6.98], [0.48, 1.67, 8.35], [2.24, 6.47, 3.74], [5.86, 6.42, 5.69], [10.23, 9.53, 2.98], [3.56, 1.25, 1.98], [2.3, 9.25, 3.98], [8.0, 3.52, 4.1], [3.26, 2.36, 7.85], [5.7, 8.13, 0.83], [3.38, 9.55, 1.58], [6.73, 10.47, 1.51], [9.26, 5.57, 5.86], [7.58, 9.53, 9.09], [0.6, 2.0, 0.18], [5.53, 9.99, 10.15], [9.47, 3.35, 7.21], [1.58, 10.77, 6.78], [5.35, 4.99, 3.06], [1.4, 7.79, 1.66], [8.87, 4.25, 0.98], [8.33, 6.89, 8.04], [4.45, 0.09, 7.24], [7.01, 6.98, 2.85], [8.54, 4.79, 9.46], [3.73, 6.7, 1.29]], "Sn": [[1.61, 2.46, 4.28], [9.33, 8.65, 8.61], [10.69, 0.43, 6.93], [7.53, 1.99, 2.84], [10.21, 0.43, 3.49], [5.34, 9.49, 8.16], [4.47, 2.02, 6.32], [7.44, 3.54, 10.77], [1.98, 0.69, 0.96]], "W": [[2.78, 7.53, 7.92], [9.81, 8.63, 4.81], [2.82, 8.03, 2.78], [9.23, 5.24, 7.66], [5.73, 6.41, 1.82], [7.19, 9.4, 0.02]]}}, "density": {"method": "The volume that VASP's r²SCAN+rVV10 gave after the learned potential's quench.", "known_error": "It was 4% from the measured density (root mean square) in 45 oxide glasses and dense films.", "g_per_cm3": 6.85}, "thermal_conductivity": {"method": "Calculated by the harmonic theory of Allen and Feldman, in r²SCAN+rVV10 without spin, by our plane-wave PAW DFT code. That relaxed the cell's atoms again at its volume, to 0.003 eV/Å, and found its force constants by perturbation theory, at 500 eV and Γ. They were interpolated to 4×4×4 wavevectors, with the long-ranged forces of the Born charges. A mode's diffusivity sums its couplings to the others by the heat flux, and we gave that sum's delta function a Gaussian's standard deviation of 1 meV, which is four spacings of the lower half of the modes. The modes have Bose–Einstein statistics, and the structure is frozen at every temperature. Anharmonicity, the long free paths of sound waves, any electrons' heat and a film's interfaces are left out.", "known_error": "It usually reads low, and it failed its check on films. For about 55 bulk oxide glasses at room temperature, it gave a median 0.8 of the measured value, and 0.65 to 1.1 for eight in ten. About a quarter of those were measured as diffusivities, which we multiplied by our own heat capacities. For 19 oxide and nitride films the median was 0.8 too, but that range was 0.5 to 1.6, and it predicted the changes between one laboratory's films no better than assuming none. In–Zn and In–Ga–Zn oxides read 0.45 to 0.75, and no oxide of Hf or Zr could be checked. Other temperatures are nearly unchecked, and the cold values can be much lower still, as Si₃N₄'s was at 100 K.", "at_300_k_w_per_m_k": 0.698, "along_x_y_and_z_at_300_k_w_per_m_k": [0.656, 0.725, 0.713], "by_temperature_w_per_m_k": {"100 K": 0.394, "150 K": 0.513, "200 K": 0.597, "250 K": 0.656, "300 K": 0.698, "400 K": 0.75, "500 K": 0.779, "600 K": 0.796}}, "dielectric_response": {"method": "Perturbation theory in r²SCAN+rVV10 by our DFT code, on a shifted 2×2×2 mesh, with the ions' part from the harmonic modes at Γ. One soft mode can dominate that part in a cell.", "known_error": "These weren't themselves checked against measurements. In 356 oxide cells both constants were a median 2% above those of a method in VASP, whose static constant erred by about 25% against measured oxides. That one was 1.6 to 1.8 times too high for five of nine films with much La or Zr, and only 0.4 to 0.6 of the four highest measured constants, those of Nb₂O₅, SrTa₂O₆, LaLuO₃ and a bismuth borate.", "electronic_dielectric_constant": 4.31, "static_dielectric_constant": 16.9, "mean_born_charges_e": {"In": 3.41, "O": -2.12, "Sn": 4.15, "W": 5.74}}, "run_times": ["r²SCAN+rVV10 relaxation, perturbation theory with a field and Allen–Feldman sums in our DFT code (101 atoms): 806 s on 16 vCPUs (AMD EPYC)."]}